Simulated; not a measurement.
{"material": "amorphous Sb₄₄Se₅₆", "family": "infrared chalcogenide glasses", "design": {"base": "Se", "second": "Sb", "second_percent": 44, "third": null, "third_percent": 0, "fourth": null, "fourth_percent": 0}, "nominal_atomic_percent": {"Sb": 44.0, "Se": 56.0}, "method": "One cell of this glass, which learned potentials quenched from the melt and DFT then relaxed. One cell's values scatter about the glass's. The melts were cooled under a load, which was chosen to bring six trial glasses near their measured densities. So fast a quench leaves more disorder than a real glass has, and the composition may really crystallise or unmix. VASP then calculated the cells in r²SCAN+rVV10 at one k-point, without spin. A cell counts as relaxed if no force is over 0.15 eV/Å. A learned potential proposes how the ions follow a strain or a field, and directions in which it slides are pinned. That can leave one cell's modulus a fifth too high. The moduli are Voigt's averages, an upper bound. Neighbours are counted within 0.4 Å of the sum of their covalent radii but not across four-membered rings, and their means are over the atoms. The mean bond length averages each kind of bond's median. The formation energy is from the elements' crystals and molecules, whose runs had their own cutoff and k-meshes, with no correction. The electrons' responses are plain r²SCAN's. The spectrum is of independent electrons on a finer mesh, with the empty bands raised by HSE06's shift. Tauc's line is fitted where α is 100,000 to 400,000 per cm. The index is at 1550 nm, from that spectrum alone. The index leaves out the defects' absorption, below the Tauc gap or under 0.25 eV in r²SCAN. A nearly gapless cell's index can be a fifth from the others'.", "check_against_measurements": {"summary": "Against measurements on chalcogenide films and glasses, this method's mean error, and its root-mean-square error in a change, were: density 3% low and 4% (32 cases, and 1 with no value); Young's modulus 14% low and 20% (32 cases); index 7% high and 11% (18 cases); dielectric constant κ 4% high and 24% (8 cases, and 2 with no value); Tauc gap 22% low and 29% (27 cases). Over amorphous materials of all sorts, they were 1% high and 2% for 50 bond lengths, and 1% high and 13% for 53 coordination numbers. Between like materials the Tauc gap did no better than predicting no change. There were too few cases to judge dielectric constant κ. No formation energy or thermal conductivity was compared.", "properties": {"density": {"bar": "met", "least_change_taken_as_resolved": "10%"}, "Young's modulus": {"bar": "missed, with an error in a change of 20%, against a bar of 13% and 44% for predicting no change", "least_change_taken_as_resolved": "22%"}, "refractive index": {"bar": "missed, with an error in a change of 11%, against a bar of 3.5% and 22% for predicting no change", "least_change_taken_as_resolved": "13%"}, "mean bond length": {"bar": "missed, with an error in a change of 2.7% among films, against a bar of 2% and 22% for predicting no change", "least_change_taken_as_resolved": "4%"}, "mean coordination number": {"bar": "missed, with an error in a change of 13% (15% among films), against a bar of 10% and 69% for predicting no change", "least_change_taken_as_resolved": "17%"}}, "failed": {"Tauc gap, between like materials": "an error in a change of 29%, against a bar of 9% and 24% for predicting no change"}}, "atoms_in_the_cell": {"Sb": 44, "Se": 56}, "density_g_per_cm3": 5.268, "youngs_modulus_gpa": 19.941, "mean_coordination": 2.62, "mean_bond_length_angstrom": 2.665, "formation_energy_ev_per_atom": -0.164, "static_dielectric_constant": 26.855, "refractive_index": 3.45, "tauc_gap_ev": 1.258, "bulk_modulus_gpa": 17.16, "shear_modulus_gpa": 7.632, "electronic_dielectric_constant": 10.968, "hse06_gap_between_levels_at_gamma_ev": 1.334, "failures": [], "structure_from_the_learned_potential": {"cubic_cell_side_angstrom": 14.451, "positions_angstrom": {"Sb": [[9.526, 6.829, 2.197], [2.204, 0.502, 9.754], [5.999, 0.882, 0.743], [8.964, 12.383, 1.68], [8.437, 7.218, 9.527], [12.799, 4.204, 0.751], [8.557, 10.321, 6.892], [3.104, 2.332, 0.017], [14.118, 13.152, 12.794], [1.961, 9.897, 11.96], [4.741, 5.458, 2.82], [3.966, 4.735, 11.635], [12.166, 14.131, 4.623], [10.322, 0.199, 0.517], [0.718, 6.271, 13.057], [2.71, 13.517, 1.769], [6.264, 9.094, 1.004], [1.645, 7.292, 4.966], [13.092, 4.301, 7.184], [7.851, 3.376, 9.806], [4.997, 1.383, 10.09], [12.088, 8.239, 13.675], [13.585, 7.061, 9.323], [5.746, 9.754, 4.794], [12.098, 10.482, 8.336], [0.9, 3.585, 3.587], [11.194, 1.739, 12.478], [5.892, 10.205, 11.576], [8.561, 4.446, 7.186], [2.178, 2.44, 7.537], [2.672, 7.322, 2.243], [5.139, 12.301, 7.998], [8.354, 13.152, 11.922], [7.866, 5.559, 13.023], [6.635, 1.557, 4.577], [9.285, 9.497, 11.148], [0.463, 11.375, 5.535], [11.527, 8.244, 4.586], [5.167, 6.435, 6.496], [13.243, 11.364, 1.585], [13.267, 0.877, 8.998], [3.146, 0.166, 5.858], [9.189, 0.395, 7.309], [9.974, 2.186, 2.628]], "Se": [[7.958, 0.867, 13.426], [12.189, 11.625, 13.628], [0.778, 5.343, 8.213], [5.779, 3.444, 12.861], [5.709, 0.408, 7.73], [1.061, 13.692, 4.328], [12.296, 3.149, 9.55], [7.476, 2.959, 2.544], [14.213, 9.003, 7.714], [6.432, 6.856, 11.199], [0.757, 9.771, 3.64], [2.545, 12.828, 8.122], [4.427, 3.849, 9.23], [14.048, 5.679, 4.459], [12.632, 5.929, 12.471], [10.578, 8.569, 7.18], [9.62, 14.017, 4.226], [4.259, 9.729, 2.637], [9.464, 9.26, 3.416], [12.321, 11.532, 4.984], [5.251, 12.319, 5.372], [6.485, 6.813, 4.255], [1.674, 4.759, 1.358], [12.94, 2.773, 2.986], [14.214, 2.061, 6.41], [3.833, 9.815, 10.077], [12.715, 13.906, 1.914], [5.876, 12.841, 11.222], [11.616, 13.911, 7.552], [2.048, 2.93, 12.138], [3.9, 8.85, 6.322], [10.193, 4.032, 0.595], [5.706, 6.639, 0.453], [10.409, 5.873, 4.481], [6.843, 8.82, 8.093], [13.444, 2.225, 13.525], [0.322, 8.463, 14.323], [3.939, 14.227, 13.794], [9.203, 11.608, 8.978], [1.225, 11.714, 0.473], [6.607, 13.328, 2.264], [4.609, 10.276, 13.821], [12.056, 7.234, 1.662], [1.348, 7.542, 10.725], [6.268, 3.541, 6.324], [0.425, 11.648, 10.78], [9.643, 4.717, 11.16], [9.13, 1.134, 9.83], [12.052, 14.058, 11.139], [9.27, 7.853, 13.444], [11.887, 9.383, 10.701], [3.255, 5.048, 5.374], [1.199, 1.107, 1.332], [4.199, 1.652, 3.708], [10.075, 2.608, 6.197], [8.359, 11.339, 13.788]]}}, "structure_relaxed_by_dft": {"cubic_cell_side_angstrom": 14.554, "positions_angstrom": {"Sb": [[9.762, 6.869, 2.21], [2.192, 0.414, 9.851], [5.863, 1.15, 0.712], [8.772, 12.615, 1.808], [8.687, 7.496, 9.561], [12.856, 4.075, 0.704], [8.744, 10.601, 7.127], [3.003, 2.515, 14.401], [13.884, 13.209, 12.67], [1.888, 10.056, 11.925], [4.836, 5.459, 2.879], [3.799, 4.69, 11.525], [12.149, 14.238, 4.692], [10.325, 0.08, 0.462], [0.894, 6.533, 13.12], [2.59, 13.796, 1.925], [6.412, 9.054, 0.913], [1.823, 7.478, 5.066], [13.364, 4.835, 6.59], [7.987, 3.656, 9.96], [4.981, 1.28, 10.195], [12.308, 8.216, 13.905], [13.393, 6.778, 8.781], [6.081, 9.656, 4.869], [12.516, 10.563, 8.735], [0.898, 3.518, 3.521], [11.356, 1.934, 11.962], [5.881, 10.219, 11.642], [8.555, 4.573, 7.19], [2.058, 2.203, 7.503], [2.807, 7.41, 2.307], [5.214, 12.32, 8.169], [8.157, 13.367, 12.117], [8.218, 5.607, 12.944], [6.602, 1.423, 4.462], [9.511, 9.729, 11.274], [0.431, 11.48, 5.628], [11.638, 8.42, 4.691], [5.26, 6.326, 6.565], [13.359, 11.548, 1.639], [13.346, 0.517, 8.949], [3.248, 14.548, 5.891], [9.181, 0.762, 7.224], [10.03, 2.116, 2.544]], "Se": [[7.938, 0.989, 13.635], [12.237, 11.54, 13.805], [0.831, 5.234, 8.17], [5.495, 3.425, 12.939], [5.669, 0.353, 7.816], [1.053, 13.794, 4.396], [12.699, 2.816, 9.886], [7.537, 2.944, 2.543], [14.373, 9.018, 7.734], [6.68, 6.835, 11.133], [0.947, 9.883, 3.76], [2.585, 12.889, 8.179], [4.499, 3.693, 9.229], [14.285, 5.94, 4.366], [12.919, 5.93, 12.676], [10.74, 8.876, 7.275], [9.568, 14.137, 4.379], [4.575, 9.739, 2.706], [9.695, 9.388, 3.262], [12.419, 11.653, 5.025], [5.484, 12.209, 5.559], [6.635, 6.7, 4.352], [1.613, 4.989, 1.487], [12.92, 2.942, 3.149], [14.219, 1.579, 6.694], [3.849, 9.963, 10.081], [12.674, 14.054, 1.978], [5.671, 12.887, 11.481], [11.354, 13.932, 7.55], [1.787, 3.021, 12.104], [4.124, 8.794, 6.318], [10.245, 4.034, 0.621], [6.086, 6.495, 0.671], [10.505, 6.088, 4.669], [7.009, 8.975, 8.157], [13.296, 1.924, 13.715], [0.403, 8.707, 14.424], [3.786, 14.514, 13.932], [9.342, 11.685, 9.399], [1.147, 12.064, 0.538], [6.429, 13.664, 2.272], [4.513, 9.714, 13.777], [12.327, 7.146, 1.756], [1.233, 7.793, 10.858], [6.385, 3.381, 6.383], [0.201, 11.717, 10.633], [10.033, 4.96, 11.074], [8.998, 1.282, 9.854], [11.75, 13.922, 11.258], [9.421, 7.804, 13.671], [12.02, 9.093, 10.809], [3.324, 5.071, 5.426], [1.111, 1.349, 1.46], [4.146, 1.705, 3.688], [10.374, 2.92, 6.444], [8.221, 11.537, 13.968]]}}, "run_times": ["melt and quench on a learned NEP in LAMMPS, and an anneal on PET-MAD-S 1.6, 6 runs (100 atoms): 1,279 to 1,336 s each on 4 vCPUs (Intel Xeon).", "r²SCAN+rVV10 relaxation in VASP, 6 runs (100 atoms): 529 to 1,456 s each on 16 vCPUs (AMD EPYC, Intel Xeon).", "r²SCAN response to a field in VASP, 4 runs (100 atoms): 1,819 to 2,669 s each on 16 vCPUs (AMD EPYC, Intel Xeon).", "r²SCAN+rVV10 force constants in VASP, 4 runs (100 atoms): 430 to 772 s each on 16 vCPUs (AMD EPYC, Intel Xeon).", "r²SCAN+rVV10 elastic constants in VASP, 6 runs (100 atoms): 702 to 1,080 s each on 16 vCPUs (AMD EPYC, Intel Xeon).", "HSE06 levels in VASP, 4 runs (100 atoms): 176 to 412 s each on 16 vCPUs (AMD EPYC, Intel Xeon).", "r²SCAN optical spectrum in VASP, 4 runs (100 atoms): 327 to 624 s each on 16 vCPUs (AMD EPYC, Intel Xeon)."]}